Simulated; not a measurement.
{"formula": "LiAc3B2O8", "space_group": "P-3m1", "property": "relaxed structure and formation energy", "method": {"name": "r²SCAN", "program": "dft", "known_error": "On oxides and halides in our tests, it missed measured formation enthalpies by 0.07 eV per atom and volumes by 1% on average."}, "notes": ["A learned potential took the relaxation's first steps, and DFT finished it. No distortion of lower symmetry was looked for, except any that an order of spins or orbitals brings, so the crystal may be unstable against one.", "The values with spin–orbit coupling rest on a further run, with no atom moved. All the others leave it out.", "The hull is built from a list of measured and predicted phases of these elements, in the same method. Most of those were relaxed by a learned potential and then loosely by DFT, which in a few left the potential's cell as it was.", "A label such as Ac1 counts that element's sites, in the structure's order.", "The formation energy is relative to bcc Li, fcc Ac, α-rhombohedral B and O₂ molecules.", "Our list of phases has no other structure of this formula, so none was compared.", "Actinium has no stable isotope, so this crystal is radioactive.", "The gap in r²SCAN is typically 20 to 30% too narrow, by our tests."], "structure": {"cell": {"a": 5.319, "c": 6.822}, "sites": [["Li", "1a", 0, 0, 0], ["Ac", "1b", 0, 0, 0.5], ["Ac", "2d", "1/3", "2/3", 0.1603], ["B", "2d", "1/3", "2/3", 0.7206], ["O", "2d", "1/3", "2/3", 0.5088], ["O", "6i", 0.1814, 0.8186, 0.804]], "relaxed_in": "r²SCAN", "before_relaxation": {"source": "a calculated one from the Alexandria database", "space_group": "P-3m1", "cell": {"a": 5.353, "c": 6.844}, "sites": [["Li", "1a", 0, 0, 0], ["Ac", "1b", 0, 0, 0.5], ["Ac", "2d", "1/3", "2/3", 0.1609], ["B", "2d", "1/3", "2/3", 0.7201], ["O", "2d", "1/3", "2/3", 0.5071], ["O", "6i", 0.1813, 0.8187, 0.8032]]}}, "values": {"formation_energy_eV_per_atom": -3.243, "energy_above_hull_meV_per_atom": 21, "cohesive_energy_eV_per_atom": 6.62, "band_gap_eV": 4.97, "gap_is_direct": false, "least_direct_gap_eV": 5.2, "density_g_per_cm3": 8.32, "volume_Å3_per_atom": 11.94, "magnetic_order": "none", "formation_energy_with_spin_orbit_eV_per_atom": -3.238, "band_gap_with_spin_orbit_eV": 4.93, "least_direct_gap_with_spin_orbit_eV": 5.01, "dimensions_of_bonding": 3, "is_polar": false, "nearest_neighbours_Å": {"B–O": 1.45, "Li–O": 2.14, "Ac–O": 2.38}, "neighbours": {"Li": "6 O at 2.14 Å [LiO₆ octahedron, angles 85 to 95°]", "Ac1": "12 O (6 at 2.66 and 6 at 3.07 Å)", "Ac2": "10 O (1 at 2.38, 6 at 2.67 and 3 at 2.80 Å)", "B": "4 O (1 at 1.45 and 3 at 1.51 Å)", "O1": "1 B at 1.45 Å and 4 Ac (1 at 2.38 and 3 at 3.07 Å)", "O2": "1 B at 1.51 Å, 1 Li at 2.14 Å and 4 Ac (1 at 2.66, 2 at 2.67 and 1 at 2.80 Å)"}, "shortest_distances_of_other_pairs_Å": {"Ac–B": 3.0, "Li–Ac": 3.26, "Ac–Ac": 3.77}, "lowest_mixture_of_other_formulas": [{"formula": "AcBO3", "space_group": "Pnma", "share_of_atoms": 0.595, "formation_energy_eV_per_atom": -3.366, "structure_is_by_analogy": true}, {"formula": "Ac2O3", "space_group": "P-3m1", "share_of_atoms": 0.238, "formation_energy_eV_per_atom": -3.6, "structure_is_from": "the Materials Project"}, {"formula": "Li3BO3", "space_group": "P2_1/c", "share_of_atoms": 0.167, "formation_energy_eV_per_atom": -2.42, "structure_is_from": "the Materials Project"}], "energy_above_that_mixture_meV_per_atom": 21}, "notes_on_the_results": {"notes": ["Through its 6 O, Li shares faces with 8 Ac, and corners with 6 B. Through its 12 O, Ac1 shares faces with 2 Li and 6 Ac, edges with 6 Ac and 6 B, and corners with 6 Ac. Through its 10 O, Ac2 shares faces with 3 Li, 6 Ac and 1 B, edges with 3 B, and corners with 9 Ac and 1 B. Through its 4 O, B shares a face with 1 Ac, edges with 6 Ac, and corners with 3 Li and 1 Ac.", "No moments survive from a start with parallel spins.", "The band gap is indirect, from K to Γ. The least direct gap lies at Γ."]}, "run_times": {"relaxation_and_ground_state": ["The learned potential PET-MAD, first guess at the structure, which DFT may not use (14 atoms): 12 s on 4 vCPUs (AMD EPYC).", "r²SCAN single point, 3 runs (14 atoms): from 8 s (36 k-points) to 49 s (72 k-points, spin-polarised) on 4 vCPUs (Intel Xeon), summing to 80 s.", "r²SCAN relaxation (14 atoms, 72 k-points, 8 steps): 67 s on 4 vCPUs (Intel Xeon).", "r²SCAN single point with band energies, 2 runs (14 atoms, 72 k-points): 26 s (bands at 16 k-points) and 27 s (bands at 61 k-points) on 4 vCPUs (Intel Xeon).", "r²SCAN+SOC single point with band energies (14 atoms, 36 k-points, bands at 11 k-points): 26 s on 16 vCPUs (Intel Xeon).", "Together these used 21 vCPU-minutes."]}}